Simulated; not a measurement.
{"formula": "Mn3O4", "space_group": "I4_1/amd", "property": "how the gap and the moments change with volume and pressure", "method": {"name": "a calculation under pressure, starting from the crystal as relaxed in PBE+U (U = 3.9 eV on Mn)", "program": "our DFT code", "run_in": "PBE+U", "as_run": ["Our DFT code calculated the response to pressure, in PBE+U."], "in_general": "The crystal is held at 2% less and more volume, or 1% if its gap is narrow, with its shape and atoms relaxed, in the ground state's own method and magnetic order. The gap is that method's own, and not a hybrid's. No slope counts where the two sides differ widely, as when another band edge or spin state takes over. Our DFT code or VASP gives each cell's forces, stress, moments and levels. Our DFT code relaxes the atoms, and our own scripts do so for VASP, whose stress they correct for its cutoff. They also choose the cells and take differences."}, "values": {"gap's_slope_with_the_logarithm_of_the_volume_in_eV": 1.54, "gap's_slope_with_pressure_in_meV_per_GPa": -13.4, "least_direct_gap's_slope_with_the_logarithm_of_the_volume_in_eV": 1.51, "growth_of_the_moments_for_1%_more_volume_in_%": 0.19, "bulk_modulus_under_hydrostatic_pressure_in_GPa": 115}, "structure": {"origin_choice": 2, "cell": {"a": 5.85, "c": 9.697}, "sites": [["Mn", "4a", 0, 0.75, 0.125], ["Mn", "8d", 0, 0, 0.5], ["O", "16h", 0, 0.0282, 0.2576]], "relaxed_in": "PBE+U (U = 3.9 eV on Mn)", "starting_structure": "a measured one from the Crystallography Open Database"}, "notes_on_the_results": {"notes": ["Our DFT code calculated the response to pressure, in PBE+U.", "Under pressure: with 2% less and more volume (steps of 0.02 in ln V), and the shape and atoms relaxed, in the same magnetic order, the pressure changes by +2.44 and −2.17 GPa, which is a bulk modulus of 115 GPa. Each 1% of volume changes a by 0.21% and c by 0.57%.", "The PBE+U gap changes by −32 meV when squeezed and by +29 meV when stretched, so dE/d ln V is 1.54 eV and dE/dP is −13.4 meV per GPa.", "The least direct gap changes by −32 meV when squeezed and by +28 meV when stretched, so its dE/d ln V is 1.51 eV and its dE/dP is −13.1 meV per GPa.", "The integral of the spin density's size, which is 1.88 μB per atom, changes by −0.38% when squeezed and by +0.37% when stretched, so d ln m/d ln V is 0.19."]}, "run_times": {"this_calculation": ["Our DFT code, PBE+U relaxation in a fixed cell, 8 runs (14 atoms, 245 k-points, spin-polarised): from 30 s (2 steps) to 2.6 min (5 steps) on 16 vCPUs, summing to 10 min.", "Our DFT code, PBE+U single point with band energies, 3 runs (14 atoms, 245 k-points, bands at 79 k-points, spin-polarised): 30 to 48 s each on 16 vCPUs, summing to 2.1 min.", "Together these used 3.2 vCPU-hours."]}}